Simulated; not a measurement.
{"formula": "MnFe2Te3", "space_group": "P2_1/m", "property": "magnetic ground state among collinear orders", "method": {"name": "r²SCAN+rVV10", "program": "dft", "known_error": "On metals of V to Ni other than oxides and halides in our tests, it told rightly whether a magnet has a net moment or is an antiferromagnet in 82 of 96, made strong magnets' net moments 14% too large on average, and gave moments to 13 of 22 that have no magnetic order. Its competing phases and elements may have used any of our builds. Put on one zero, their energies agreed within 0.13 meV per atom in nine of ten, but about one magnetic run in fifty ended in another state."}, "notes": ["The moments are spins alone, and a site's is that within a sphere whose radius is about 0.4 of its atom's shortest bond.", "A label such as Fe1 counts that element's sites, in the structure's order.", "The values with spin–orbit coupling rest on a further run, with no atom moved and the spins started along c. All the others leave it out.", "Plain r²SCAN's moments in the antiferromagnetic metals that we tested were about right where the measured ones are large, but 1 to 2 μB too high where those are about 2 μB or less. Plain r²SCAN also gives moments, small or large, to many metals that have no magnetic order."], "caution": "Some of these results are doubtful; see the notes after them.", "values": {"magnetic_order": "antiferromagnetic", "kind_of_order_is_decided_in_this_method": false, "net_moment_μB_per_formula_unit": 0.0, "site_moments_μB": {"Mn": [3.95, -3.95], "Fe1": [3.0, -3.0], "Fe2": [3.15, -3.15], "Te1": [0.08, -0.08], "Te2": [0.08, -0.08], "Te3": [0.08, -0.08]}, "with_spin_orbit": {"sizes_of_spin_moments_μB": {"Mn": 3.95, "Fe": {"from": 2.99, "to": 3.14}}}, "without_it_on_the_same_k_points": {"sizes_of_spin_moments_μB": {"Mn": 3.95, "Fe": {"from": 3.0, "to": 3.15}}}, "list_of_orders": [{"order": "Fe opposed to Mn (spins opposed in none of the Fe1–Fe1 pairs at 2.47 Å, all of the Fe1–Mn pairs at 2.89 Å, all of the Fe2–Mn pairs at 3.14 Å and none of the Fe1–Fe2 pairs at 6.36 Å)", "energy_meV_per_magnetic_atom": -195}, {"order": "the ground state's order (spins opposed in none of the Fe1–Fe1 pairs at 2.47 Å, all of the Fe1–Mn pairs at 2.89 Å, all of the Fe2–Mn pairs at 3.14 Å and all of the Fe1–Fe2 pairs at 6.36 Å)", "energy_meV_per_magnetic_atom": -194}, {"order": "spins opposed in none of the Fe1–Fe1 pairs at 2.47 Å, none of the Fe1–Mn pairs at 2.89 Å, all of the Fe2–Mn pairs at 3.14 Å and none of the Fe1–Fe2 pairs at 6.36 Å", "energy_meV_per_magnetic_atom": -132}, {"order": "spins opposed in all of the Fe1–Fe1 pairs at 2.47 Å, half of the Fe1–Mn pairs at 2.89 Å, all of the Fe2–Mn pairs at 3.14 Å and half of the Fe1–Fe2 pairs at 6.36 Å", "energy_meV_per_magnetic_atom": -38}, {"order": "parallel spins", "energy_meV_per_magnetic_atom": 0}]}, "structure": {"cell": {"a": 7.637, "b": 3.819, "c": 10.511, "beta": 104.49}, "sites": [["Mn", "2e", 0.2338, 0.25, 0.2036], ["Fe", "2e", 0.0381, 0.25, 0.9332], ["Fe", "2e", 0.5812, 0.25, 0.5768], ["Te", "2e", 0.5874, 0.25, 0.3274], ["Te", "2e", 0.7167, 0.25, 0.9895], ["Te", "2e", 0.9342, 0.25, 0.6765]], "relaxed_in": "r²SCAN+rVV10", "starting_structure": "a calculated one from the Alexandria database"}, "ground_state": {"method": "r²SCAN+rVV10", "program": "dft", "energy_above_hull_meV_per_atom": 29}, "notes_on_the_results": {"notes": ["By their coarse meshes of k-points, the list's energies can be several meV off.", "The magnetic order is undecided, since the lowest states are too close to rank with confidence. One of them has a net moment of 2.7 μB per formula unit, and the values are for another. Spins are parallel out to 2.61 Å, and opposed in all of the Fe1–Mn pairs at 2.86 Å and in all at 2.92 Å.", "This is the lowest state found from 48 collinear starts. The list's distances and energies, per Mn or Fe atom, are from rougher runs with fewer k-points, on the structure relaxed from parallel spins. With the two compared states relaxed and with the full k-points, this state lies 217 meV per Mn or Fe atom below parallel spins. The order that is lowest in the list ends 2.5 meV per Mn or Fe atom above this one. The list leaves out further states, from −132 up."]}}